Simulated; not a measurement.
{"formula": "Sr3Th2PaP6", "space_group": "C2/m", "property": "relaxed structure and formation energy", "method": {"name": "r²SCAN+rVV10", "program": "dft", "known_error": "On compounds of Pa to Cm in our tests, with or without rVV10, it missed over 50 measured formation enthalpies by 0.07 to 0.08 eV per atom and 147 volumes by 2.2% on average. Its competing phases and elements may have used any of our builds. Put on one zero, their energies agreed within 0.13 meV per atom in nine of ten, but about one magnetic run in fifty ended in another state."}, "notes": ["A learned potential took the relaxation's first steps, and DFT finished it. No distortion of lower symmetry was looked for, except any that an order of spins or orbitals brings, so the crystal may be unstable against one.", "The values with spin–orbit coupling rest on a further run, with no atom moved. All the others leave it out. With Pa to Cm we haven't tested the coupling's effect on the formation energy against measurement, and it can differ much between functionals and between programs.", "The hull is built from a list of measured and predicted phases of these elements, in the same method. Most of those were relaxed by a learned potential and then loosely by DFT, which in a few left the potential's cell as it was.", "In our tests the cohesive energies of Th to Cm missed by up to 1 eV per atom.", "The states at the Fermi level are averaged over about 0.1 eV.", "A label such as Sr1 counts that element's sites, in the structure's order.", "Our list of phases has no other structure of this formula, so none was compared.", "Few compounds of Pa have been made, so a missing competing phase is likelier than usual.", "Thorium and protactinium have no stable isotopes, so this crystal is radioactive."], "structure": {"cell": {"a": 7.277, "b": 12.603, "c": 7.37, "beta": 109.23}, "sites": [["Sr", "2a", 0, 0, 0], ["Sr", "4g", 0, 0.3317, 0], ["Th", "4h", 0, 0.1664, 0.5], ["Pa", "2d", 0, 0.5, 0.5], ["P", "4i", 0.2524, 0, 0.7221], ["P", "8j", 0.2352, 0.3389, 0.7225]], "relaxed_in": "r²SCAN+rVV10", "before_relaxation": {"source": "a calculated one from the Alexandria database", "space_group": "C2/m", "cell": {"a": 7.298, "b": 12.638, "c": 7.391, "beta": 109.24}, "sites": [["Sr", "2a", 0, 0, 0], ["Sr", "4g", 0, 0.3319, 0], ["Th", "4h", 0, 0.1664, 0.5], ["Pa", "2d", 0, 0.5, 0.5], ["P", "4i", 0.2518, 0, 0.7205], ["P", "8j", 0.2347, 0.3389, 0.721]]}}, "values": {"formation_energy_eV_per_atom": -1.557, "energy_above_hull_meV_per_atom": 9, "cohesive_energy_eV_per_atom": 5.45, "band_gap_eV": 0.0, "states_at_fermi_level_per_eV_per_atom": 0.41, "unenhanced_sommerfeld_coefficient_mJ_per_K2_per_mol_of_atoms": 0.96, "density_g_per_cm3": 5.95, "volume_Å3_per_atom": 26.59, "magnetic_order": "none", "formation_energy_with_spin_orbit_eV_per_atom": -1.565, "band_gap_with_spin_orbit_eV": 0.0, "states_at_fermi_level_with_spin_orbit_per_eV_per_atom": 0.46, "dimensions_of_bonding": 3, "is_polar": false, "nearest_neighbours_Å": {"Pa–P": 2.81, "Th–P": 2.91, "Sr–P": 3.07}, "neighbours": {"Sr1": "6 P (4 at 3.07 and 2 at 3.17 Å) [SrP₆ octahedron, angles 83 to 97°]", "Sr2": "6 P (2 at 3.07, 2 at 3.08 and 2 at 3.15 Å) [SrP₆ octahedron, angles 82 to 96°]", "Th": "6 P (4 at 2.91 and 2 at 2.92 Å) [ThP₆ octahedron, angles 84 to 95°]", "Pa": "6 P at 2.81 Å [PaP₆ octahedron]", "P1": "1 Pa at 2.81 Å, 2 Th at 2.91 Å and 3 Sr (2 at 3.08 and 1 at 3.17 Å)", "P2": "1 Pa at 2.81 Å, 2 Th at 2.91 and 2.92 Å and 3 Sr (2 at 3.07 and 1 at 3.15 Å)"}, "lowest_mixture_of_other_formulas": [{"formula": "SrThP2", "space_group": "R-3m", "share_of_atoms": 0.667, "formation_energy_eV_per_atom": -1.625, "structure_is_from": "Alexandria"}, {"formula": "Sr2PaP3", "space_group": "C2/m", "share_of_atoms": 0.25, "formation_energy_eV_per_atom": -1.445, "structure_is_from": "Alexandria"}, {"formula": "PaP", "space_group": "Fm-3m", "share_of_atoms": 0.083, "formation_energy_eV_per_atom": -1.448, "structure_is_by_analogy": true}], "energy_above_that_mixture_meV_per_atom": 9}, "notes_on_the_results": {"notes": ["Through its 6 P, each Sr shares edges with 6 Sr, 4 Th and 2 Pa, and corners with 4 Th and 2 Pa. Through its 6 P, Th shares edges with 6 Sr, 3 Th and 3 Pa, and corners with 6 Sr. Through its 6 P, Pa shares edges with 6 Sr and 6 Th, and corners with 6 Sr.", "The formation energy is relative to fcc Sr (ferromagnetic in r²SCAN+rVV10, unlike the real metal; the moments lower that metal by about 8 meV per Sr atom), fcc Th, tetragonal Pa and black P (measured enthalpies usually start from red P or else from white P, which lies higher).", "No lower state came from starting with parallel or opposed spins.", "Its Fermi level lies about 0.5 eV above a gap of about 0.9 eV, with 1 electron between them for every 12 atoms. DFT can miss strong correlation in the 5f bands of protactinium, so the real states at the Fermi level may be quite different."]}, "run_times": {"relaxation_and_ground_state": ["The learned potential PET-MAD, first guess at the structure, which DFT may not use (12 atoms): 16 s on 4 vCPUs (AMD EPYC).", "r²SCAN+rVV10 single point, 2 runs (12 atoms): 17 s (96 k-points, light settings) and 29 s (32 k-points, spin-polarised) on 4 vCPUs (Intel Xeon).", "r²SCAN+rVV10 single point, 12 runs: from 6 s (12 atoms, 96 k-points, spin-polarised, light settings) to 57 s (24 atoms, 90 k-points, spin-polarised, light settings) on 16 vCPUs, summing to 3.8 min.", "r²SCAN+rVV10 relaxation (12 atoms, 5×5×5 k-mesh, 4 steps): 22 s on 16 vCPUs (Intel Xeon).", "r²SCAN+rVV10 single point with band energies (12 atoms, 160 k-points, bands at 241 k-points): 28 s on 16 vCPUs (Intel Xeon).", "r²SCAN+rVV10 single point with density of states (12 atoms, 63 k-points, 504-point k-mesh for the density of states): 26 s on 16 vCPUs (Intel Xeon).", "r²SCAN+rVV10+SOC single point with density of states (12 atoms, 63 k-points, 504-point k-mesh for the density of states): 47 s on 16 vCPUs (Intel Xeon).", "Together these used 97 vCPU-minutes."]}}